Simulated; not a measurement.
{"formula": "CsAuCl3", "space_group": "I4/mmm", "property": "Seebeck coefficient against doping and temperature", "of": {"carriers": "electrons"}, "method": {"name": "Boltzmann equation at a constant relaxation time, on r²SCAN's bands with spin–orbit coupling and without rVV10", "program": "The DFT code and BoltzTraP2 26.3.1", "known_error": "In our tests on 18 doped crystals with gaps under 1 eV in r²SCAN, it missed 76 measured coefficients by 24 μV/K in the median, and nine in ten by under 100."}, "notes": ["BoltzTraP2 interpolated the bands from 354 k-points that symmetry leaves distinct, and misses further points near the edges by about 1 meV.", "Each mass is that of one parabolic band with as many electrons and the same conductivity or Seebeck coefficient. Those are of the electrons alone, and count the undoped crystal's own among them.", "While one sign of carrier conducts, the coefficient depends on how the relaxation time changes with energy, and not on its length. The second set of values has scattering in proportion to the density of states, which in doped crystals missed measurements by more, nearly always falling short, and sometimes had the wrong sign.", "The highest power factor is sought among the dopings of 10¹⁷ to 10²¹ per cm³ that give the coefficient the carriers' own sign, and leave the Fermi level within 0.5 eV of the gap.", "Doping only moves the Fermi level in the static crystal's bands, which is crude at 10²¹ per cm³. Phonon drag and polarons are left out, and whether the crystal can be so doped or so heated isn't calculated."], "caution": "Some of these results are doubtful; see the notes after them.", "values": {"net_doping_per_cm3": [1e+18, 1e+19, 1e+20, 1e+21], "seebeck_coefficient_microvolt_per_K": {"300 K": [-518, -320, -127, -18], "600 K": [-364, -379, -187, -38], "900 K": [-70, -252, -223, -59]}, "seebeck_coefficient_with_scattering_by_density_of_states_microvolt_per_K": {"300 K": [-503, -305, -113, 5], "600 K": [-326, -357, -164, 2], "900 K": [-89, -242, -193, -13]}, "seebeck_coefficient_by_axis_microvolt_per_K": {"a": {"300 K": [-518, -320, -127, -17], "600 K": [-377, -379, -187, -38], "900 K": [-87, -262, -223, -58]}, "c": {"300 K": [-614, -420, -232, -77], "600 K": [663, -37, -331, -152], "900 K": [477, 486, -212, -188]}}, "conductivity_over_relaxation_time_1e18_per_ohm_m_s": {"300 K": [0.13, 1.3, 12, 63], "600 K": [0.17, 1.1, 10, 60], "900 K": [1.1, 1.4, 8.9, 56]}, "conductivity_over_relaxation_time_by_axis_1e18_per_ohm_m_s": {"a": {"300 K": [0.19, 1.9, 18, 94], "600 K": [0.24, 1.6, 15, 90], "900 K": [1.5, 2.1, 13, 84]}, "c": {"300 K": [5.4e-05, 0.00055, 0.0075, 0.44], "600 K": [0.006, 0.002, 0.016, 0.53], "900 K": [0.1, 0.054, 0.033, 0.63]}}, "undoped_seebeck_coefficient_microvolt_per_K": {"300 K": -77, "600 K": -52, "900 K": -39}, "undoped_seebeck_coefficient_with_scattering_by_density_of_states_microvolt_per_K": {"300 K": 202, "600 K": -18, "900 K": -62}, "undoped_seebeck_coefficient_by_axis_microvolt_per_K": {"a": {"300 K": -117, "600 K": -76, "900 K": -58}, "c": {"300 K": 1053, "600 K": 627, "900 K": 473}}, "undoped_conductivity_over_relaxation_time_1e18_per_ohm_m_s": {"300 K": 0.00031, "600 K": 0.12, "900 K": 1.0}, "undoped_conductivity_over_relaxation_time_by_axis_1e18_per_ohm_m_s": {"a": {"300 K": 0.00046, "600 K": 0.17, "900 K": 1.5}, "c": {"300 K": 3.2e-05, "600 K": 0.012, "900 K": 0.11}}, "undoped_carriers_of_each_sign_per_cm3": {"300 K": 1300000000000000.0, "600 K": 6e+17, "900 K": 6.2e+18}, "fermi_level_above_the_conduction_band_bottom_eV": {"300 K": [-0.1, -0.04, 0.04, 0.29], "600 K": [-0.24, -0.13, 0.01, 0.28], "900 K": [-0.27, -0.21, -0.04, 0.26]}, "conductivity_mass_in_electron_masses": {"300 K": [0.22, 0.22, 0.24, 0.45], "600 K": [0.26, 0.26, 0.27, 0.47], "900 K": [0.3, 0.3, 0.32, 0.5]}, "seebeck_mass_in_electron_masses": {"300 K": [1.2, 1.2, 1.0, 0.58], "600 K": [0.99, 0.98, 0.92, 0.64], "900 K": [0.89, 0.89, 0.86, 0.66]}, "highest_power_factor_over_relaxation_time_1e10_W_per_m_K2_s": {"300 K": 21, "600 K": 36, "900 K": 47}, "doping_at_that_power_factor_per_cm3": {"300 K": 6e+19, "600 K": 1e+20, "900 K": 2e+20}, "seebeck_coefficient_at_that_power_factor_microvolt_per_K": {"300 K": -174, "600 K": -178, "900 K": -177}, "gap_of_these_bands_eV": 0.53}, "structure": {"cell": {"a": 7.342, "c": 10.799}, "sites": [["Cs", "4d", 0, 0.5, 0.25], ["Au", "2a", 0, 0, 0], ["Au", "2b", 0, 0, 0.5], ["Cl", "4e", 0, 0, 0.2143], ["Cl", "8h", 0.2744, 0.2744, 0]], "relaxed_in": "r²SCAN+rVV10", "starting_structure": "a measured one from the Crystallography Open Database"}, "ground_state": {"method": "r²SCAN+rVV10", "program": "dft", "energy_above_hull_meV_per_atom": 0, "magnetic_order": "none"}, "notes_on_the_results": {"notes": ["The undoped crystal's own electrons and holes change the coefficient by 10 μV/K or more up to 10¹⁸ per cm³ at 600 K and up to 10¹⁹ at 900 K, and the second set's often at heavier doping and lower temperature too. Those values hang on the gap, and on giving electrons and holes the same relaxation time. r²SCAN usually makes a gap too narrow. HSE06 gives these bands a gap of 0.94 eV.", "The bands have a gap of 0.53 eV, against a gap of 0.56 eV without spin–orbit coupling.", "Within 0.3 eV of their bottom, the conduction bands have minima at the zone-boundary point k = (0.5, 0, 0.5) (2 valleys). Here k is in the reciprocal axes of the conventional cell. Valleys with a barrier of under 15 meV between them count as one.", "The undoped values hang on the gap, and the coefficient above all on the assumption that electrons and holes have the same relaxation time. At 300 K the two sets disagree even in its sign, so the bands alone don't settle it. At 300 K they hold only for a perfect crystal, since a real one's defects can outnumber so few carriers. At 300 K the coefficient can be tens of μV/K off, since the sums count no state over 18 kT from the Fermi level.", "The values without an axis are for grains of all orientations side by side. It can conduct under 5% as well along c as it does at best, so the coefficient there is of little use, and a few carriers of the other sign can set it.", "The remaining notes are on the crystal's structure and ground state.", "In our tests on compounds of Rh, Ir, Pd, Pt or Au with oxygen or a halogen, so narrow a gap in r²SCAN+rVV10 was typically 45 to 65% narrower than HSE06's, which may itself be too wide."]}, "run_times": {"this_property": ["r²SCAN single point, 2 runs (10 atoms): 6 s (3×3×3 k-mesh) and 9 s (5×5×5 k-mesh) on 4 vCPUs.", "r²SCAN single point with band energies, 2 runs (10 atoms, 75 k-points): 8 s (bands at 24 k-points) and 17 s (bands at 62 k-points) on 4 vCPUs.", "r²SCAN+SOC single point with band energies, 4 runs (10 atoms, 75 k-points): from 11 s (bands at 18 k-points) to 38 s (bands at 136 k-points) on 16 vCPUs (AMD EPYC), summing to 1.8 min.", "BoltzTraP2, band interpolation and Boltzmann transport (10 atoms, 4 bands, 354 irreducible k-points): 8 s on 4 vCPUs (AMD EPYC).", "BoltzTraP2, band interpolation and search for valleys (10 atoms, 4 bands, 354 irreducible k-points): 7 s on 4 vCPUs (AMD EPYC).", "Together these used 33 vCPU-minutes."]}}